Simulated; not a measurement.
{"formula": "Hg2SnCl6", "space_group": "C2/c", "property": "orbital make-up of the electronic states", "method": {"name": "r²SCAN+rVV10, with Löwdin's projections of the states", "program": "our DFT code", "known_error": "In our tests on 61 crystals, our DFT code and VASP agreed within 0.05 eV on a centre and 1 point on a share nine times in ten, but another choice of orbitals often changes a share by 10 to 60% of itself, and typically moves a centre by 0.1 eV, or by 0.3 for an early metal's d and 0.7 for a metal's p."}, "notes": ["Our DFT code projects the states on free atoms' orbitals, made orthogonal by Löwdin's method, and our own script averages over energy, so counts and shares are approximate.", "A shell's centre is the mean energy of the middle 80% of its filled states, over all its element's atoms, and its marks are the means around their 10% and 90% points. Its count includes its share of the bonds, so a formally empty shell has one too.", "Energies are from the valence-band top, and states are counted down to −17 eV. A shell may have gaps between its marks, so its centre is a mean and needn't be a level. Weight in a distant band can pull a mark far out, and the centre too.", "The shares of the highest filled and the lowest empty state are means over any states that are degenerate with them. Those within 0.3 eV can differ, since a flatter band nearby can outweigh that state.", "These states are calculated without spin–orbit coupling, which would split Hg 5d and Sn 5p.", "The remaining notes are on the crystal's structure and ground state.", "The gap of a halide in r²SCAN+rVV10 is typically 25 to 35% too narrow, by our tests."], "caution": "Some of these results are doubtful; see the notes after them.", "values": {"filled_shells": {"Hg 5d": {"electrons_per_atom": 9.9, "centre_eV": -6.27, "lower_mark_eV": -7.1, "upper_mark_eV": -4.8}, "Sn 5s": {"electrons_per_atom": 1.9, "centre_eV": -4.26, "lower_mark_eV": -7.7, "upper_mark_eV": -0.2}, "Sn 5p": {"electrons_per_atom": 1.4, "centre_eV": null, "lower_mark_eV": null, "upper_mark_eV": -1.0}, "Cl 3p": {"electrons_per_atom": 5.5, "centre_eV": -2.39, "lower_mark_eV": -4.9, "upper_mark_eV": -1.1}}, "shares_within_0.3_eV_of_the_valence_band_top_percent": {"Cl 3p": 61, "Sn 5s": 29, "Sn 5p": 7, "Hg 5d": 1, "the rest": 1}, "shares_within_0.3_eV_of_the_conduction_band_bottom_percent": {"Cl 3p": 35, "Sn 5p": 9, "Hg 5d": 5, "the rest": 51}, "shares_of_the_highest_filled_state_percent": {"Cl 3p": 61, "Sn 5s": 30, "Sn 5p": 8, "Hg 5d": 1, "the rest": 1}, "shares_of_the_lowest_empty_state_percent": {"Cl 3p": 37, "Hg 5d": 6, "Sn 5s": 1, "the rest": 55}}, "structure": {"cell": {"a": 14.41, "b": 13.166, "c": 6.464, "beta": 121.51}, "sites": [["Hg", "8f", 0.1392, 0.0883, 0.1471], ["Sn", "4e", 0, 0.4038, 0.25], ["Cl", "8f", 0.1252, 0.4547, 0.7424], ["Cl", "8f", 0.1138, 0.0873, 0.6252], ["Cl", "8f", 0.1622, 0.2606, 0.1597]], "relaxed_in": "r²SCAN+rVV10", "starting_structure": "a calculated one from the Alexandria database"}, "ground_state": {"method": "r²SCAN+rVV10", "program": "our DFT code", "energy_above_hull_meV_per_atom": 58, "magnetic_order": "none"}, "notes_on_the_results": {"notes": ["Part of Sn 5p lies far down, among the s bands, which pull its lower mark down to −14.7 eV, and can pull its centre too, which comes out at −4.51 eV, so neither is given as a value.", "The rest of the states lies in shells that aren't named, such as most elements' outer s, or in no orbital, as between the atoms. At the conduction-band bottom it is so large that the named shells are a poor description. Most metals' empty p shells aren't projected on, so their neighbours' counts and shares take in part of that weight."]}, "run_times": {"this_property": ["Our DFT code, r²SCAN+rVV10 single point with density of states (18 atoms, 45 k-points, 490-point k-mesh for the density of states): 60 s on 16 vCPUs (Intel Xeon)."]}}